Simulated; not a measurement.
{"step": "Ni(CH2CHCH2)(Cp)* → Ni(Cp)* + CH2CHCH2*", "covered_by": "CH2CHCH2*, 2 in the cell, or 1.7 a nm²", "abbreviations": {"Cp": "cyclopentadienyl, C5H5"}, "face": "NiSi(111)", "about": "Part of a network of reactions for the thermal atomic layer deposition of NiSi on itself. The slab was cut from the crystal at rev-vdW-DF2's lattice (a = 5.156, b = 3.364, c = 5.600 Å), and is 8.2 Å thick, with its lowest 57% of atoms held and Ni and Si outermost. In rev-vdW-DF2 it had the lowest surface energy, by only 1 to 3%, of 39 endings of 9 low-index faces that aren't polar, each in its smallest cell, at chemical potentials midway between those of the film's equilibria with its two neighbouring solids. In rev-vdW-DF2's tests of this slab with Cl, CO and an adatom, a finer k-mesh than the energies' moved an energy of adsorption by up to 0.01 eV (0.8%), a wider cell (where the site was the same) by 0.009 eV (0.7%), and more held layers by 0.03 eV (2.3%), where the percentages are of those energies' mean size.", "method": "Plane-wave PAW DFT in our DFT code. rev-vdW-DF2 made the structures and vibrations, from starts that learned potentials proposed, and r²SCAN+rVV10, optB88-vdW and RPBE are single points on those structures. optB88-vdW is close kin to rev-vdW-DF2, so their agreement shows little. RPBE has no dispersion, so it binds large fragments too weakly, to the slab and to each other. A star marks what is adsorbed. Energies are electronic, with no zero-point energy unless they say so. PET-MAD ran with D3 dispersion. The slab is Ni42Si48, with its lowest 51 atoms held, in a cell of 1.16 nm² by 27.5 Å, with a dipole correction. Its k-mesh is 2×2 shifted for structures and 3×3 shifted for energies, which are extrapolated from a Gaussian smearing of 0.2 eV. Each energy had a search for lower electronic states. rev-vdW-DF2's also tested for a magnet, and the other methods have spin only where it found one. In a bond or a structure the slab's atoms are marked (s) and the layer's (l), and z is from the slab's highest atom under the layer alone. Atoms count as bonded within 1.22 times the sum of their covalent radii plus 0.1 Å, and hollows of different stacking aren't told apart. Wavenumbers are with the slab held still, so by the reduced mass the stretch of a bond to one of its atoms is too low, by up to about half where that atom is much the lighter. The layer is held still too, so the stretch of a heavy atom's bond to one of its light atoms can be several times too low. The layer's copies are spectators, and whatever the equation names is added to them. Every structure has that same count, which stay whole on the slab but are arranged anew, and its energy is taken against the layer alone, as its own search arranged it, which needn't be the lowest way. What is added can squeeze the spectators into the rest of a small cell, which can cost more than on a wide face at this coverage. Only a metal atom that is added, bare or in a complex, may bond to spectators, and not if one of its ligands is their like. Any other bond to one counts as another species, and so as another step. Whether such a layer would form, or last at a process's temperature, isn't tested here. Each reactant and product is at its lowest found, in a cell of its own with the whole layer. But Ni(CH2CHCH2)(Cp)* was sought by landing the free molecule, so a lower form may lie behind a barrier. A path may pass through such a form, and the values still count from the given one.", "the_layer_alone_in_rev-vdW-DF2": {"copies_by_their_bonds": {"C to 1 Si (×3)": 2}}, "search": "The learned potential PET-MAD began 32 scans, tried tops in 80 further arrangements of the spectators, and refined the lowest. A further search put DFT's top on the clean face among the spectators. Another search began from a low pose of Ni(CH2CHCH2)(Cp)* that DFT had relaxed. DFT tried only the lowest few paths, and a lower one may exist. Moves between sites, of the spectators too, are taken to be faster than the step.", "known_errors": ["Against 15 barriers of small molecules on Ru, Rh, Ir and NiAl, derived from measurements (three are those of functionals that match molecular beams, one of them RPBE), the mean absolute error was 0.41 eV (46% of the mean size) in rev-vdW-DF2, 0.50 (55%) in r²SCAN+rVV10, 0.35 (39%) in optB88-vdW and 0.16 (18%) in RPBE. On average rev-vdW-DF2 put the 7 from the gas 0.56 eV (77%) too low, the 5 splittings on the surface 0.29 eV (31%) too low and the 3 recombinations 0.28 eV (22%) too high. In rev-vdW-DF2, 29 differences between them of over 0.2 eV (0.87 on average) were 58% off, and 86% had the right sign. So rev-vdW-DF2 missed our pass mark (0.2 eV and 25%, with differences under 50% off and 85% right in sign). RPBE met it. Trends between faces are barely tested. No measured case had a halogen, a precursor or a large ligand, or was on Mo or a silicide.", "In all 26 whole reactions that were checked against tabulated enthalpies (of metal halides, carbonyls and RuO₄), all four methods put the way from the gaseous precursor to the film too far uphill, by a mean 1.6 to 1.9 eV a molecule (47% to 57% of the mean size). Their spread doesn't show this error, and how it's shared among the steps is unknown.", "That check is of clean faces. Among spectators only two values were checked, water's binding among O on Ru and CO's barrier to burning among O on Rh (with 0.44 of a layer, against the measured 0.5), and the mean absolute error was 0.18 eV (20% of the mean size) in rev-vdW-DF2, 0.33 (37%) in r²SCAN+rVV10, 0.18 (21%) in optB88-vdW and 0.27 (30%) in RPBE. These are too few for a pass.", "A lower arrangement may exist. A fragment that is no step's reactant has seldom had such a start.", "Of 161 random states and tops on covered faces, a search twice as long from another seed found one lower by over 0.1 eV for 29 (18%), by 1.12 eV at most, and only a higher one for 25. It found one for 1 of the 2 that had none.", "In 14 random cases with no spin in the narrower cells, VASP's r²SCAN+rVV10 gave the saddles' heights over their two ends within 0.008 eV of this program's on average (1.0% of their mean size), and 0.04 eV at worst."], "outcome": "On the lowest proposed path DFT couldn't converge this step's saddle, so the barrier is only an estimate, which may be too high or too low. The top is no stationary point: DFT relaxed it with its reacting coordinates held where PET-MAD's path was highest, and with springs on any other bond within the adsorbate that was about to part. ", "top_above_the_reactants_eV": {"clean": {"rev-vdW-DF2": 0.48, "r²SCAN+rVV10": 0.49, "optB88-vdW": 0.48, "RPBE": 0.43}}, "top_above_the_free_molecule_eV": {"clean": {"rev-vdW-DF2": -1.44, "r²SCAN+rVV10": -1.66, "optB88-vdW": -1.56, "RPBE": -0.14}}, "entrance": "PET-MAD pressed the molecule through the layer onto the slab and lifted it off in several ways, and DFT relaxed only the highest point of the lowest one or two, with the height of its centre held and springs that keep its bonds from stretching far, which can raise it. A point whose layer then moved by over 0.8 Å is passed over, so the easiest way in may be lower. It lay 4.6 Å from the slab, and at -0.27 eV against the free molecule in rev-vdW-DF2. So no clear barrier over the gas was seen, but the potential may hide one further in.", "in_rev-vdW-DF2": {"apart": {"Ni(CH2CHCH2)(Cp)*": "Ni to 3 Si; C to 1 Si"}, "at_the_top": {"bonds_to_the_slab_Å": {"Ni1–Si(s)": [2.19, 2.27, 2.68], "Ni1–Ni(s)": [2.71], "C2–Si(s)": [1.94]}, "own_bonds_Å": {"C2–C5": 1.49, "C5–C7": 1.34, "Ni1–C12": 2.1, "C10–C12": 1.43, "Ni1–C14": 2.16, "C12–C14": 1.45, "C14–C16": 1.42, "C10–C18": 1.4}, "bader_charge_e": -1.0, "bader_charges_e": {"Ni1": -0.06, "C2": -0.61, "C5": -0.02, "C7": -0.08, "C10": -0.05, "C12": -0.15, "C14": -0.15, "C16": -0.05, "C18": -0.04}, "work_function_eV": {"the_layer_alone": 4.2, "with_it": 4.15}, "wavenumbers_cm-1": "46i 36 66 80 97 105 123 149 163 179 182 194 220 328 385 512 567 574 580 717 725 739 778 799 805 808 875 885 917 972 983 1006 1006 1042 1051 1097 1108 1184 1244 1282 1302 1317 1365 1388 1409 1431 1624 2868 2930 3021 3024 3080 3094 3108 3113 3119 3131", "to_the_nearest_spectators_Å": ["H13–H(l) 2.20", "C7–H(l) 2.67"]}}, "notes": ["Ni(CH2CHCH2)(Cp)* is bound differently on the clean face (Ni to 1 Si; C to 1 Si), so the two faces' values are of unlike states.", "The two faces' tops are bound in unlike ways, so their difference includes a change of path."], "notes_on_the_results": {"doubts": ["Another path has a saddle in rev-vdW-DF2, at +0.86 eV from this top."]}, "run_times": ["a search for a fragment's layers with the learned potential PET-MAD (154 atoms): 4,420 s on 16 vCPUs (AMD EPYC).", "anneals by molecular dynamics, and relaxations with a learned potential, and not DFT (106 atoms): 54 s on one shared H100.", "relaxations with a learned potential, and not DFT (106 atoms): 1 s on one shared H100.", "rev-vdW-DF2 relaxation of a slab in our DFT code, 3 runs (106 atoms): 80 to 127 s each on 16 vCPUs (AMD EPYC, Intel Xeon).", "rev-vdW-DF2 single point on a slab in our DFT code, with a search for lower electronic states, 3 runs (106 to 125 atoms): 76 to 1,333 s each on 16 vCPUs (AMD EPYC, Intel Xeon).", "a search for a fragment's poses with the learned potential PET-MAD (109 atoms): 1,691 s on 16 vCPUs (AMD EPYC).", "a search for a step's saddles with the learned potential PET-MAD, 4 runs (109 to 125 atoms): 1,988 to 4,036 s each on 16 vCPUs (AMD EPYC, Intel Xeon).", "a search for a fragment's poses among spectators with the learned potential PET-MAD (125 atoms): 1,838 s on 16 vCPUs (Intel Xeon).", "rev-vdW-DF2 search for a saddle and its ends in our DFT code, with the learned potential PET-MAD choosing the steps, 4 runs (125 atoms): 681 to 2,130 s each on 16 vCPUs (AMD EPYC, Intel Xeon).", "r²SCAN+rVV10 single point on a slab in our DFT code, with a search for lower electronic states, 2 runs (106 to 125 atoms): 193 to 194 s each on 16 vCPUs (AMD EPYC).", "optB88-vdW single point on a slab in our DFT code, with a search for lower electronic states, 2 runs (106 to 125 atoms): 52 to 69 s each on 16 vCPUs (AMD EPYC).", "RPBE single point on a slab in our DFT code, with a search for lower electronic states, 2 runs (106 to 125 atoms): 47 to 72 s each on 16 vCPUs (AMD EPYC).", "rev-vdW-DF2 force constants of an adsorbate by finite differences in our DFT code, 4 runs (125 atoms): 584 to 1,187 s each on 16 vCPUs (Intel Xeon)."]}